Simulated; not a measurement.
{"formula": "La3S4", "space_group": "I-43d", "property": "relaxed structure and ground state", "method": {"name": "r²SCAN0", "program": "dft", "in_general": "The crystal is relaxed with density functional theory in a plane-wave PAW code, using r²SCAN0, a hybrid of r²SCAN with a quarter of exact exchange, with spin. DFT starts from a learned potential's guess (PET-MAD or PET-OMat) where that lies near the starting structure, and from the starting structure too where the guess goes far. A few collinear magnetic orders are tried wherever a moment survives, and the relaxation keeps the starting symmetry unless such an order lowers it. All this is at 0 K, for perfectly ordered crystals, without zero-point energy, spin–orbit coupling, a Hubbard U or long-range dispersion forces. Here r²SCAN relaxes each crystal first and searches its magnetic orders. r²SCAN0 then relaxes it again on a coarser k-mesh, and its energy is corrected to the usual mesh by the change that r²SCAN shows between the two. In HSE06, where we tested it, that leaves an error of about 2 meV per atom in an insulator, and up to 20 in a metal. Where both functionals give a crystal no moments and a gap of over 0.15 eV, and r²SCAN shows that the coarser mesh displaces its structure, that is corrected in the same way."}, "notes": ["r²SCAN0 began from r²SCAN's result, and ran on a coarser k-mesh. Its energy is corrected to the usual mesh by the change that r²SCAN shows between the two, which in a metal leaves it uncertain by 5 to 20 meV per atom."], "values": {"volume_Å3_per_atom": 23.83, "density_g_per_cm3": 5.42, "formation_energy_eV_per_atom": -2.574, "band_gap_eV": 0.0, "magnetic_order": "none"}, "structure": {"cell": {"a": 8.739}, "sites": [["La", "12a", 0.375, 0, 0.25], ["S", "16c", 0.0739, 0.0739, 0.0739]], "relaxed_in": "r²SCAN0", "starting_structure": "a measured one from the Crystallography Open Database", "before_relaxation": {"space_group": "I-43d", "cell": {"a": 8.73}, "sites": [["La", "12a", 0.375, 0, 0.25], ["S", "16c", 0.075, 0.075, 0.075]]}}, "measured": ["Measured at an unlisted temperature: a = 8.730 Å (Bulletin de la Societe Chimique de France, page 30, 1969; COD 1539565). The relaxed volume is 0.3% larger. In the measured cell, the relaxed fractional coordinates put every atom within 0.02 Å of its measured place."], "notes_on_the_results": {"notes": ["Relaxed La₃S₄: space group I-43d, 14 atoms in the primitive cell, 23.83 Å³ per atom, 5.42 g/cm³", "Neighbours: La has 8 S (4 at 2.94 and 4 at 3.12 Å). S has 6 La (3 at 2.94 and 3 at 3.12 Å).", "Formation energy: −2.574 eV per atom, from double hcp La (space group P6_3/mmc) and orthorhombic S₈ (space group Fddd).", "Magnetism: no moments. No lower state with moments came from a search in r²SCAN. r²SCAN0 wasn't started with opposed spins, with which it often opens a gap in a salt whose d levels are partly filled. So such a state may lie lower.", "r²SCAN had relaxed the crystal to 23.99 Å³ per atom.", "Band gap (r²SCAN0): none, so it is a metal."]}, "run_times": {"this_calculation": ["r²SCAN single point, 11 runs (14 atoms): from 6 s (5×5×5 k-mesh, light settings) to 22 s (5×5×5 k-mesh, spin-polarised, light settings) on 4 vCPUs (AMD EPYC), summing to 2.2 min.", "r²SCAN single point, 3 runs (spin-polarised, light settings): from 9 s (14 atoms, 5×5×5 k-mesh) to 26 s (28 atoms, 64 k-points) on 16 vCPUs (AMD EPYC), summing to 56 s.", "r²SCAN relaxation (14 atoms, 5×5×5 k-mesh, 4 steps): 15 s on 16 vCPUs (Intel Xeon).", "r²SCAN+U single point, 12 runs (14 atoms): from 12 s (5×5×5 k-mesh, light settings) to 43 s (256 k-points, spin-polarised) on 4 vCPUs, summing to 4.9 min.", "r²SCAN+U single point, 10 runs (spin-polarised): from 13 s (14 atoms, 32 k-points, light settings) to 1.8 min (28 atoms, 64 k-points, light settings) on 16 vCPUs (AMD EPYC), summing to 6.4 min.", "r²SCAN0 relaxation (14 atoms, 32 k-points, 4 steps): 2.0 min on 16 vCPUs (AMD EPYC).", "Together these used 3.0 vCPU-hours."]}}